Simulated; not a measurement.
{"title": "Diffusion of Sc through TaC, by Ta vacancies", "series": ["Guests in TaC, on the Ta site", "Sc in conducting carbides, on a metal's site"], "method": "Plane-wave PAW DFT in our DFT code, in a neutral periodic cell of the ideal crystal, of fixed size, at 0 K, with no zero-point energy or spin–orbit coupling. The learned potential PET-OMat-S 1.0 proposed starting structures, and gives none of the values. r²SCAN relaxed them with quicker settings: a 2×2×2 k-mesh, a smearing of 0.2 eV, coarser grids, larger cores for a host's late metals, and plane waves that fade out around 390 eV. r²SCAN's energies are single points at those structures, on a 5×5×5 mesh (interpolated from a coarser one) with that cutoff at 390 eV and a search for lower electronic and magnetic states, and are extrapolated from a smearing of 0.1 eV to none. PBEsol, RPBE and optB86b-vdW gave single points on the coarse mesh, with spin only where r²SCAN has moments and with those structures stretched to each one's own lattice, and take r²SCAN's correction for the mesh. Tantalum has 13 valence electrons.", "search": "The potential found 17 forms and tried 105 paths between them. r²SCAN then made 16 relaxations, screened the saddles that could matter by single points, and made 6 climbing-image elastic bands, from bent starts. No saddle's vibrations were calculated. The search allows one vacancy, within 5.7 Å of the guest, and at most one host atom on a wrong site, so it leaves out clusters of vacancies. This is diffusion through the perfect lattice, while in a real film grain boundaries are often much faster.", "definitions": "The migration barrier is the highest saddle of the lowest path found on which the guest can travel without end, over the defect's lowest form. The pair has to travel as a whole, so the vacancy must also get round the guest, or leave it and come back. A binding energy is positive where the two attract. The activation energies are the highest saddle over the lone guest on its site, with and without the cost of making the vacancy, and hold at low temperature while few guests are paired. But where a vacancy costs less than the binding energy, most guests on these sites are paired in equilibrium, so the one with equilibrium vacancies counts from the pair, and equals the migration barrier. Clusters aren't allowed for. A guest that prefers another sort of site has to pay that difference too. A removed host atom goes to a reservoir at either of two limits. Each is where the host meets that pure element (body-centred cubic Ta; diamond) or, if that comes first, where the other element's vacancies cost nothing. Each method has its own limits, which are named as in r²SCAN. These are outer bounds, which ignore antisites, the host's other compounds and any that the guest would form. A relaxation volume is by how much the defect would swell a free crystal, and directions are on the conventional cell's three axes.", "known_errors": "Against measurements, the main method's activation energies with equilibrium vacancies, taken at a pure element's chemical potential or midway between the two and not at these records' narrower limits, were 51% off on average (2.25 eV, and at worst 101% too high, for Mo in MoSi₂) for 10 cases in TiC, ZrC, NbC, NiAl, MoSi₂, TiSi₂, CoSi₂ and TiN, and 9 were too high. That misses our mark for the values. The other functionals erred alike. The cell's size and the search's limits explain a part. The rest, which wasn't tested, is probably that real samples are off stoichiometry, and diffuse by clusters of defects or along boundaries. So diffusion in a real film may be many decades faster. The barrier wasn't checked apart from the other terms. In tests, a final mesh 1.6 times as dense moved 9 barriers by 0.01 eV on average (0.4% of their size, and 0.03 eV at most), and 21 vacancies' formation energies by 0.03 eV on average (1.4% of their size, and 0.13 eV at most). Cells of twice the size moved 14 barriers by 0.09 eV on average (3.0% of their size, and 0.39 eV at most), and 12 vacancies' formation energies by 0.07 eV on average (2.3% of their size, and 0.29 eV at most). VASP in our DFT code's place moved 7 barriers by 0.01 eV on average (0.3% of their size, and 0.02 eV at most), and 4 vacancies' formation energies by 0.01 eV on average (0.3% of their size, and 0.02 eV at most). The search can miss a lower path or form. Of 53 routes that a test searched again, twice as hard and with other potentials, 4 ended with a saddle or a resting form over 0.1 eV lower, and 2 with one that much higher, by up to 23% of the barrier. Binding energies are less sure in proportion. The denser mesh moved 7 of them by 0.03 eV on average (9% of their size, and 0.06 eV at most), and the larger cells moved 10 by 0.04 eV (10%, and 0.14 eV at most).", "doubts": ["Some of these results are doubtful; see the notes after them."], "host": {"name": "TaC", "structure": "rock salt", "space_group": "Fm-3m (225)", "r²SCAN lattice constants, Å": [4.462, 4.462, 4.462], "r²SCAN bulk modulus, GPa": 336, "supercell": "128 sites, at least 12.62 Å from their images", "formation energy, eV per atom": {"r²SCAN": -0.74, "PBEsol": -0.68, "RPBE": -0.65, "optB86b-vdW": -0.7}, "r²SCAN mean Bader charges, e": {"Ta": 2.01, "C": -2.01}, "r²SCAN chemical potentials, in eV from the pure elements'": {"Ta-rich (where C vacancies cost nothing)": {"Ta": -0.85, "C": -0.63}, "C-rich": {"Ta": -1.48, "C": 0.0}}}, "values": {"migration barrier, eV": {"r²SCAN": 5.58, "PBEsol": 5.88, "RPBE": 5.42, "optB86b-vdW": 5.69}, "vacancy's formation energy, eV": {"against pure Ta": {"r²SCAN": 3.47, "PBEsol": 4.17, "RPBE": 3.37, "optB86b-vdW": 3.87}, "Ta-rich (where C vacancies cost nothing)": {"r²SCAN": 2.62, "PBEsol": 3.23, "RPBE": 2.48, "optB86b-vdW": 3.07}, "C-rich": {"r²SCAN": 1.99, "PBEsol": 2.81, "RPBE": 2.07, "optB86b-vdW": 2.47}}, "activation energy with equilibrium vacancies, eV": {"Ta-rich (where C vacancies cost nothing)": {"r²SCAN": 8.3, "PBEsol": 9.21, "RPBE": 8.01, "optB86b-vdW": 8.85}, "C-rich": {"r²SCAN": 7.67, "PBEsol": 8.78, "RPBE": 7.59, "optB86b-vdW": 8.26}}, "binding energy of the lowest pair, eV": {"r²SCAN": -0.1, "PBEsol": -0.1, "RPBE": -0.1, "optB86b-vdW": -0.1}, "activation energy at a fixed concentration of vacancies, eV": {"r²SCAN": 5.67, "PBEsol": 5.98, "RPBE": 5.53, "optB86b-vdW": 5.79}, "r²SCAN binding energy of a pair 5.46 Å apart, eV": -0.1, "the path's highest hop that moves the guest": {"in which": "the guest moves 3.06 Å", "its top over the lowest pair, eV": {"r²SCAN": 4.79, "PBEsol": 4.89, "RPBE": 4.55, "optB86b-vdW": 4.8}}, "directions": "That barrier is for travel in all three dimensions.", "agreement": "r²SCAN, PBEsol, RPBE and optB86b-vdW put the migration barrier from 5.42 to 5.88 eV, a spread of 8% of r²SCAN's value."}, "rates": {"about": "Each is log₁₀ of a rate in s⁻¹, as ν exp(−E/kT) with that functional's energy. ν is 4 THz, the frequency in a sine-shaped well of the limiting hop's r²SCAN height, length and mass. That leaves out the entropy and the number of equivalent hops, which can add two or more decades, and an error of 0.1 eV is 0.75 decades at 400 °C.", "one pair's passages over the highest saddle": {"100 °C": {"r²SCAN": -62.7, "PBEsol": -66.8, "RPBE": -60.6, "optB86b-vdW": -64.2}, "400 °C": {"r²SCAN": -29.2, "PBEsol": -31.4, "RPBE": -28.0, "optB86b-vdW": -30.0}, "800 °C": {"r²SCAN": -13.6, "PBEsol": -15.0, "RPBE": -12.9, "optB86b-vdW": -14.1}}}, "the lowest form, in r²SCAN": {"form": "The guest is on a site of Ta, 0.01 Å from its centre. Empty site: Ta (5.5 Å from the guest).", "guest's nearest atoms' distances, Å": {"C": [2.26, 2.26, 2.26, 2.27, 2.27, 2.27]}, "guest's Bader charge, e": 1.7, "guest's Bader volume, Å³": 8.4, "guest's moment, μB": 0.0, "relaxation volume, Å³": -0.9, "atoms around the guest (x y z from it, Å)": "C 0.00 0.00 2.26; C 2.26 0.00 0.00; C 0.00 2.26 -0.01; C 0.00 -2.27 -0.01; C -0.01 -0.01 -2.27; C -2.27 0.00 -0.01; Ta 2.23 2.22 -0.06; Ta 0.00 -2.23 2.23; Ta 2.22 -2.23 -0.01; Ta -2.23 -0.01 2.23; Ta -2.23 2.22 -0.01; Ta 2.22 0.00 -2.24; Ta 0.01 2.22 -2.24; Ta -2.23 -2.23 -0.01; Ta -2.23 -0.01 -2.24; Ta -0.01 -2.23 -2.24; Ta 0.05 2.22 2.27; Ta 2.22 0.05 2.27"}, "the highest saddle, in r²SCAN": {"on a hop in which": "an atom of Ta moves 3.0 Å", "that atom's nearest atoms' distances, Å": {"C": [1.98, 1.98, 2.2, 2.23]}, "guest's nearest atoms' distances, Å": {"C": [2.23, 2.26, 2.26, 2.29, 2.31, 2.36]}, "guest's Bader charge, e": 1.72, "guest's Bader volume, Å³": 8.6, "guest's moment, μB": 0.0, "relaxation volume, Å³": 7.8, "atoms around the guest (x y z from it, Å)": "C 2.22 -0.01 -0.13; C -0.07 2.26 -0.10; C -0.05 -2.26 -0.04; C -0.06 -0.02 -2.29; C -2.31 -0.01 -0.04; C 0.05 0.09 2.36; Ta 2.17 -2.21 -0.02; Ta 2.21 2.17 -0.12; Ta -0.20 2.39 2.02; Ta -2.25 -0.01 2.20; Ta 0.02 -2.26 2.19; Ta -0.04 2.20 -2.28; Ta -2.26 -2.22 -0.04; Ta 2.16 -0.02 -2.33; Ta -0.07 -2.23 -2.27; Ta -2.33 2.21 -0.10; Ta -2.29 -0.02 -2.27"}, "path": {"about": "Energies here are r²SCAN's with the quicker settings, over form A, which is the lowest with the final ones. These hops can be repeated without end, and each round advances the guest by 1.58 Å along [1 -1 0] on average.", "forms": {"A": {"energy, eV": 0.0, "form": "The guest is on a site of Ta, 0.01 Å from its centre. Empty site: Ta (5.5 Å from the guest)."}, "B": {"energy, eV": 0.35, "form": "The guest is on a site of Ta, 0.05 Å from its centre. Empty site: Ta (3.1 Å from the guest)."}}, "hops": [{"from": "A", "to": "B", "in which": "an atom of Ta moves 3.0 Å", "top, eV": 5.33}, {"from": "B", "to": "B", "in which": "the guest moves 3.06 Å", "top, eV": 4.61}, {"from": "B", "to": "A", "in which": "an atom of Ta moves 3.0 Å", "top, eV": 5.33}]}, "notes_on_the_results": {"doubts": ["With the final settings the highest saddle has forces of up to 0.27 eV/Å, so its energy may be a little high."]}, "run_times": ["r²SCAN relaxation of the perfect supercell, in our DFT code (128 atoms): 65 s on 16 vCPUs (AMD EPYC).", "r²SCAN single points at the full cutoff, on the fine mesh with a search for lower electronic states, and on the coarse mesh, in our DFT code, 2 runs (127 to 128 atoms): 639 to 924 s each on 16 vCPUs (AMD EPYC).", "single points in PBEsol, RPBE, optB86b-vdW, in our DFT code, 2 runs (127 to 128 atoms): 100 to 162 s each on 8 vCPUs (AMD EPYC).", "relaxations of a reference crystal or molecule in each functional, in our DFT code, 8 runs (1 to 8 atoms): 4 to 12 s each on 8 vCPUs (AMD EPYC).", "a search for forms and paths with the learned potential PET-OMat-S 1.0, which only proposes structures (127 atoms): 1,228 s on 8 vCPUs (Intel Xeon).", "a stretch of the search for the lowest path, which is many r²SCAN relaxations and elastic bands, in our DFT code (127 atoms): 167 s on one H100.", "r²SCAN single points at the full cutoff, on the fine mesh with a search for lower electronic states, and on the coarse mesh, in our DFT code, 4 runs (127 to 128 atoms): 28 to 35 s each on one H100.", "single points in PBEsol, RPBE, optB86b-vdW, in our DFT code, 2 runs (127 to 128 atoms): 15 to 20 s each on one H100.", "a search for single sites' forms with the learned potential PET-OMat-S 1.0, which only proposes structures, 2 runs (127 to 128 atoms): 75 to 352 s each on 4 vCPUs (AMD EPYC, Intel Xeon).", "r²SCAN relaxations of one site, in our DFT code, 2 runs (127 to 128 atoms): 113 to 320 s each on 8 vCPUs (AMD EPYC, Intel Xeon 6975P-C)."]}